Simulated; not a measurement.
{"title": "The residual resistivity of ZrN (rock salt) with B on sites of N, 12.0 for each 100 of all its sites, which is 24% of its N sites", "composition, at.%": {"Zr": 50.0, "N": 38.0, "B": 12.0}, "the perfect crystal": "ZrN (rock salt), Fm-3m (225)", "series": ["The residual resistivity of ZrN (rock salt) with B on sites of N", "The residual resistivity of ZrN (rock salt) with defects, about 12 for each 100 of all the crystal's sites", "The residual resistivity of nitrides with B on sites of N, about 12 for each 100 of all the crystal's sites"], "method": "The Kubo–Greenwood formula, summed by our own script on the levels and velocities of plane-wave PAW DFT in VASP 6.6.1, in r²SCAN, PBEsol and LDA, all on structures that PBEsol relaxed at 520 eV on 2×2×2 k-points. Each method has one self-consistent run on each cell, on 8 other inequivalent k-points, at 400 eV, with a Gaussian smearing of 0.1 eV and the PBE PAW datasets B, N and Zr_sv. The runs have no spin, and no moments were tried. A periodic cell conducts perfectly by itself, so each one's conductivity, as a mean over directions, was summed with an added scattering rate η of 0.1 to 0.5 eV (a Lorentzian's half width), and fitted to 1/(ρ + aη) + cη. The result is the cells' mean ρ, and the extrapolation is our own. The atoms are at rest, so it leaves out phonons, as well as grain boundaries, surfaces, spin–orbit coupling and localisation beyond the cell.", "structures found by": "Three supercells of different shapes each had 104 Zr and 104 N sites. In each, 25 random N atoms were replaced by B. Each cell was shaken and relaxed on the learned potential PET-MAD, and PBEsol then relaxed its atoms and its cell. The disorder is frozen in, and wasn't annealed. We didn't calculate whether the crystal would hold so much, or would hold it in this form, so a real film may instead have other defects, clusters or a second phase.", "our tests": "We compared about 680 of our results with about 3 defects for each 100 sites, in PBEsol, with the dilute limit by another method and program, which they needn't match exactly. In hosts with ample carriers, about 530 defects with no spin gave a median of 0.99 times that limit, with four fifths between 0.78 and 1.22 times, and all between 0.3 and 2.5. Another 70 weak scatterers, whose limit is under 5 µΩ·cm, gave 0.8 to 2.3 times, and 34 that were run with spin 0.2 to 1.9. In semimetals and other hosts with few carriers, 46 gave 0.1 to 3.3 times. That leaves out the cases that we call unresolved and ten whose guests lay in another place, and no larger amount was compared. The functionals share these errors, so their spread is no bound on them.", "lab check": "This method narrowly passed its lab check on crystals. r²SCAN (or PBEsol, for three with moments) was off by a factor of 1.32 on average, where our limit for passing is 1.35, against the measured residual resistivities of 21 crystals with 2 to 26% of vacancies or solutes. It gave 0.6 to 1.3 times the measured value, but 3.5 times for one nitride whose perfect crystal is unstable. It put in the right order all ten pairs that differ only in amount, and whose measured values differ by over 20%. None had interstitials or exchanged atoms, and none was of NiAl, TiN, Ru, Mo, Rh or Ir.", "results": {"r²SCAN": {"the residual resistivity, in µΩ·cm": 29.8, "the same from each cell alone, µΩ·cm": [29.1, 33.2, 27.1], "the same from η of 0.2 to 0.6 eV, µΩ·cm": 33.1, "the same for the perfect crystal, which should give zero, µΩ·cm": 0.1, "states at the Fermi level, per eV and atom": 0.27, "the perfect crystal's states there": 0.31}, "PBEsol": {"the residual resistivity, in µΩ·cm": 32.8, "the same from each cell alone, µΩ·cm": [32.6, 36.2, 29.7], "the same from η of 0.2 to 0.6 eV, µΩ·cm": 36.1, "the same for the perfect crystal, which should give zero, µΩ·cm": 0.1, "states at the Fermi level, per eV and atom": 0.29, "the perfect crystal's states there": 0.32}, "LDA": {"the residual resistivity, in µΩ·cm": 32.9, "the same from each cell alone, µΩ·cm": [32.6, 36.2, 29.8], "the same from η of 0.2 to 0.6 eV, µΩ·cm": 36.1, "the same for the perfect crystal, which should give zero, µΩ·cm": 0.1, "states at the Fermi level, per eV and atom": 0.3, "the perfect crystal's states there": 0.32}}, "the methods' range, as % of their mean": 10, "the resistivity over the number of defects for each 100 of all the sites, µΩ·cm": {"r²SCAN": 2.5, "PBEsol": 2.7, "LDA": 2.7}, "each element's rough share of the states at the Fermi level within the atoms' spheres, in r²SCAN, %": {"Zr": 77, "N": 16, "B": 8}, "the relaxed cells, in PBEsol": {"density, g/cm³": 7.01, "the perfect crystal's density, g/cm³": 7.4, "swelling over the perfect crystal with as many sites, % by volume (unsure by 0.5 points or more)": 4.7, "the largest principal strain of any cell against the perfect crystal, at equal volumes, % (unsure by up to 2 points)": 0.1, "rms move of the atoms from their sites, Å": 0.04, "shortest and typical distance from an atom of the first element to the nearest of the second, Å": {"B–B": [3.25, 3.28], "B–N": [3.2, 3.24], "B–Zr": [2.29, 2.31], "N–N": [3.14, 3.21], "N–Zr": [2.25, 2.28], "Zr–Zr": [3.18, 3.22]}}, "the first cell": {"vectors, Å": [[6.941, -9.252, 6.938], [-11.563, -6.938, -0.005], [4.621, -6.939, -11.559]], "atoms, Å": [["B", 9.25, -13.91, -2.32], ["B", 0.04, -18.53, -2.32], ["B", 0.02, -16.19, -4.62], ["B", 6.91, -11.57, -2.35], ["B", -2.32, -16.16, -2.3], ["B", -2.29, -18.5, 0.02], ["B", 2.33, -9.27, -4.63], ["B", 4.63, -6.94, -4.62], ["B", 0.01, -13.85, -2.29], ["B", 4.6, -11.56, -0.01], ["B", 4.61, -13.89, 2.31], ["B", 6.96, -11.54, 2.34], ["B", -2.33, -9.25, -4.63], ["B", 0.0, -9.25, -2.29], ["B", -6.93, -11.55, -2.31], ["B", 2.28, -11.55, 2.31], ["B", -0.01, -4.63, -2.29], ["B", 6.93, -18.49, -4.62], ["B", 9.25, -16.2, -4.63], ["B", -4.6, -6.95, -0.03], ["B", -9.26, -6.94, -0.01], ["B", -4.6, -9.28, 2.3], ["B", -2.33, -16.19, -6.95], ["B", -2.32, -13.87, -9.25], ["B", 0.02, -11.55, -9.23], ["N", -2.33, -18.51, -4.69], ["N", -2.32, -9.21, -9.27], ["N", 6.91, -16.2, -2.28], ["N", 2.34, -11.6, -6.93], ["N", 4.62, -9.27, -6.96], ["N", -4.65, -13.86, -6.9], ["N", 2.35, -13.89, -4.64], ["N", 4.62, -11.61, -4.67], ["N", -4.65, -16.18, -4.65], ["N", 2.38, -16.19, -2.3], ["N", 4.61, -13.92, -2.37], ["N", -4.6, -9.26, -6.95], ["N", 4.62, -16.21, -0.04], ["N", 6.93, -13.94, -0.03], ["N", -2.33, -11.54, -6.92], ["N", 0.0, -9.23, -6.95], ["N", 2.3, -6.97, -6.92], ["N", -6.9, -11.6, -6.95], ["N", -2.32, -13.85, -4.62], ["N", 0.0, -11.57, -4.63], ["N", -4.61, -11.57, -4.65], ["N", 2.3, -11.59, -2.34], ["N", 4.62, -9.26, -2.29], ["N", -4.65, -13.84, -2.29], ["N", 0.04, -16.17, 0.06], ["N", 2.29, -13.91, -0.02], ["N", -4.65, -16.13, 0.02], ["N", -4.66, -6.96, -4.66], ["N", -2.3, -16.13, 2.32], ["N", -0.01, -6.95, -4.65], ["N", 2.34, -4.62, -4.6], ["N", -6.92, -9.2, -4.6], ["N", -2.32, -11.55, -2.29], ["N", 2.31, -6.94, -2.27], ["N", -2.34, -13.83, 0.04], ["N", -0.05, -11.56, 0.03], ["N", 2.32, -9.22, 0.03], ["N", 4.63, -6.93, 0.04], ["N", -4.62, -11.6, -0.01], ["N", -0.06, -13.88, 2.35], ["N", 4.63, -9.19, 2.3], ["N", -4.63, -13.87, 2.31], ["N", -6.95, -6.89, -2.36], ["N", 2.27, -13.89, 4.6], ["N", 4.62, -11.56, 4.66], ["N", -4.62, -16.15, 4.6], ["N", -4.66, -9.25, -2.35], ["N", -2.33, -6.93, -2.3], ["N", -9.23, -9.24, -2.29], ["N", -2.29, -9.26, 0.03], ["N", 0.03, -6.94, 0.04], ["N", 2.32, -4.65, 0.03], ["N", -6.95, -9.27, -0.04], ["N", -2.33, -11.58, 2.32], ["N", 0.02, -9.23, 2.34], ["N", 2.33, -6.91, 2.31], ["N", -6.95, -11.61, 2.31], ["N", -2.32, -13.85, 4.61], ["N", -0.04, -11.56, 4.62], ["N", 2.31, -9.21, 4.61], ["N", 4.63, -6.95, 4.58], ["N", 0.01, -18.55, -6.96], ["N", -6.97, -4.59, -0.03], ["N", 0.01, -20.83, -4.67], ["N", -2.27, -4.66, 0.03], ["N", 0.03, -2.34, 0.05], ["N", -2.24, -6.95, 2.33], ["N", 0.04, -4.64, 2.35], ["N", -4.69, -16.22, -9.25], ["N", 2.37, -16.18, -6.93], ["N", 4.63, -13.88, -6.94], ["N", 6.92, -11.58, -6.96], ["N", 2.32, -18.5, -4.65], ["N", 4.61, -16.17, -4.62], ["N", 6.91, -13.86, -4.67], ["N", 2.35, -9.29, -9.24], ["N", 4.62, -7.0, -9.23], ["N", -4.62, -11.56, -9.23], ["N", 0.04, -13.85, -6.91], ["Zr", 6.94, -13.88, -6.95], ["Zr", 2.31, -20.79, -4.63], ["Zr", 4.62, -18.49, -4.64], ["Zr", 6.92, -16.16, -4.64], ["Zr", 9.24, -13.86, -4.67], ["Zr", 0.06, -13.88, -9.2], ["Zr", 2.33, -11.59, -9.24], ["Zr", 4.61, -9.26, -9.24], ["Zr", -2.31, -18.5, -6.95], ["Zr", 0.04, -16.19, -6.93], ["Zr", 2.32, -13.89, -6.94], ["Zr", 4.62, -11.57, -6.93], ["Zr", -0.02, -18.53, -4.67], ["Zr", 2.32, -16.2, -4.62], ["Zr", 4.63, -13.88, -4.66], ["Zr", 6.95, -11.56, -4.65], ["Zr", 0.03, -20.86, -2.33], ["Zr", 2.33, -18.52, -2.31], ["Zr", 4.64, -16.2, -2.33], ["Zr", 6.92, -13.9, -2.32], ["Zr", -4.63, -13.88, -9.21], ["Zr", -2.33, -11.55, -9.27], ["Zr", 0.02, -9.24, -9.23], ["Zr", 2.29, -6.97, -9.22], ["Zr", -4.64, -16.19, -6.94], ["Zr", -2.3, -13.84, -6.92], ["Zr", 0.01, -11.56, -6.92], ["Zr", 2.3, -9.28, -6.94], ["Zr", 4.61, -6.95, -6.93], ["Zr", -2.35, -16.17, -4.63], ["Zr", 0.0, -13.86, -4.65], ["Zr", 2.29, -11.59, -4.62], ["Zr", 4.64, -9.28, -4.62], ["Zr", -2.31, -18.51, -2.38], ["Zr", 0.06, -16.19, -2.25], ["Zr", 2.32, -13.88, -2.31], ["Zr", 4.59, -11.57, -2.36], ["Zr", 0.03, -18.51, 0.02], ["Zr", 2.32, -16.2, -0.01], ["Zr", 4.62, -13.91, -0.03], ["Zr", 6.94, -11.56, 0.0], ["Zr", -4.61, -11.56, -6.94], ["Zr", -2.3, -9.26, -6.96], ["Zr", 0.0, -6.95, -6.92], ["Zr", 2.32, -4.66, -6.92], ["Zr", -4.62, -13.87, -4.62], ["Zr", -2.3, -11.57, -4.61], ["Zr", 0.0, -9.25, -4.66], ["Zr", 2.28, -6.92, -4.6], ["Zr", -4.66, -16.15, -2.31], ["Zr", -2.35, -13.84, -2.28], ["Zr", -0.01, -11.56, -2.31], ["Zr", 2.33, -9.25, -2.27], ["Zr", 4.61, -6.96, -2.28], ["Zr", -2.31, -16.16, 0.02], ["Zr", -0.01, -13.86, 0.03], ["Zr", 2.27, -11.56, -0.04], ["Zr", 4.62, -9.25, -0.01], ["Zr", -2.29, -18.5, 2.34], ["Zr", 0.0, -16.18, 2.31], ["Zr", 2.28, -13.9, 2.3], ["Zr", 4.62, -11.51, 2.36], ["Zr", -6.94, -11.54, -4.66], ["Zr", -4.63, -9.27, -4.64], ["Zr", -2.32, -6.93, -4.62], ["Zr", 0.03, -4.65, -4.67], ["Zr", -4.62, -11.55, -2.32], ["Zr", -2.35, -9.23, -2.26], ["Zr", 0.0, -6.93, -2.31], ["Zr", 2.31, -4.62, -2.29], ["Zr", -4.63, -13.88, -0.01], ["Zr", -2.32, -11.54, 0.0], ["Zr", 0.01, -9.25, 0.03], ["Zr", 2.32, -6.94, 0.0], ["Zr", -4.62, -16.17, 2.31], ["Zr", -2.34, -13.86, 2.32], ["Zr", -0.02, -11.55, 2.32], ["Zr", 2.32, -9.22, 2.32], ["Zr", 4.62, -6.94, 2.31], ["Zr", -2.31, -16.18, 4.62], ["Zr", -0.01, -13.84, 4.65], ["Zr", 2.31, -11.55, 4.62], ["Zr", 4.61, -9.27, 4.62], ["Zr", -6.94, -9.23, -2.3], ["Zr", -4.62, -6.93, -2.34], ["Zr", -2.36, -4.61, -2.28], ["Zr", 0.0, -2.26, -2.27], ["Zr", -6.93, -11.55, 0.01], ["Zr", -4.62, -9.29, -0.04], ["Zr", -2.28, -6.96, 0.0], ["Zr", 0.01, -4.64, 0.03], ["Zr", -4.65, -11.57, 2.3], ["Zr", -2.29, -9.26, 2.32], ["Zr", 0.03, -6.94, 2.34], ["Zr", 2.34, -4.62, 2.3], ["Zr", -4.63, -13.89, 4.62], ["Zr", -2.33, -11.54, 4.63], ["Zr", 0.02, -9.26, 4.64], ["Zr", -9.24, -9.28, 0.0], ["Zr", -6.93, -6.94, -0.04], ["Zr", -4.62, -4.63, -0.04], ["Zr", -2.28, -2.35, -0.01], ["Zr", -0.01, -0.01, 0.0], ["Zr", -6.97, -9.28, 2.26]]}, "run_times": ["relaxations with the learned potential PET-MAD, and not DFT, 4 runs (208 atoms): 28 to 36 s each on 4 vCPUs (AMD EPYC).", "PBEsol relaxation, in VASP, 4 runs (208 atoms): 1,912 to 2,994 s each on 32 vCPUs (AMD EPYC).", "r²SCAN single point with optical matrix elements, in VASP, 6 runs (208 atoms): 1,732 to 4,111 s each on 32 vCPUs (AMD EPYC, Intel Xeon).", "PBEsol single point with optical matrix elements, in VASP, 6 runs (208 atoms): 1,526 to 2,236 s each on 32 vCPUs (AMD EPYC, Intel Xeon).", "LDA single point with optical matrix elements, in VASP, 6 runs (208 atoms): 1,222 to 2,506 s each on 32 vCPUs (AMD EPYC, Intel Xeon)."]}